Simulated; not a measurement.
{"film": "amorphous InGaZnO₄ of low density (5.24 g/cm³)", "defect": "one H in an oxygen vacancy", "method": "Plane-wave PAW DFT in VASP 6.6.1, with the potentials In_d, Ga_d_GW, Zn, O and H, at 450 eV, in a periodic amorphous cell of about 72 metal atoms, made self-consistent at the one k-point (¼, ¼, ¼). Each run begins with a rough one in PBEsol, which in a charged cell gives a BRMIX warning, as it starts from neutral atoms. Every run is a single point at a structure that r²SCAN relaxed in our DFT code, in a cell that a learned potential had quenched. A defect's structure is a minimum from a search about one site. It needn't be the lowest there, nor its charge the stable one. The cell has one defect for about 100 O, and a uniform background cancels any charge. Its O are matched to the perfect film's by the least movement, which also names any vacant site, and a distance from the defect is from the nearest of that site and its H. r²SCAN and LAK are meta-GGAs, and HSE06 is a screened hybrid. A shift is a core electron's binding energy, as XPS sees it, less its element's mean in the perfect cell. An initial-state shift has no hole, and is that of the depth of r²SCAN's 1s level, for the metals too. A shift with the hole comes from the cost in total energy of taking an electron from one atom's O 1s, In 3d, Ga 2p or Zn 2p shell and out of the cell, while the valence electrons relax, without spin, and the atoms and the other core electrons are held. That cost less the 1s level's depth is set against its mean over eight O, or two atoms of that metal, drawn at random from the perfect cell, and the difference is added to the initial-state shift. A defect's cell is aligned with the perfect one on the levels of the half of the atoms that lie furthest from the defect. The atoms described are any hydroxyl's O, the nearest metal to any H on metal and, where electrons are trapped, the nearby metal or pair of metals whose spheres gain most s electrons in r²SCAN. Beside an H, those must also match the metals that hold the electrons in our DFT code. If that leaves no O or no metal, the most changed one is added, which is that within 4 Å whose 1s level the defect moves most, up or down. In, Ga and Zn count as bonded to O within 2.65, 2.35 and 2.5 Å, and to H within 2.45, 2.2 and 2.25, and H to O within 1.3.", "film's_making": "The film is modelled by 8 cubic, periodic and stoichiometric cells of 168 atoms, with no surface and no hydrogen of their own. A learned potential cooled each from a melt, at 10 K/ps from 1,900 to 700 K, in a swollen box that it then released, which left it less dense, with wider voids. r²SCAN relaxed the cells to zero pressure, though a cube keeps a shear stress of about 1 GPa, and aged them: it put a vacancy (neutral, and +2) or a proton at each O, or a hydride beside each metal atom, relaxed, undid that and relaxed again, and kept any form that was over 0.04 eV lower with no O–O or metal–metal bond. A wider search can still find lower ones. A sputtered or ALD film isn't made so, and its structure may differ.", "known_errors": "An initial-state shift can have the wrong sign beside a defect: in our first 450 or so defects, r²SCAN's hole added 0.4 to 1.0 eV at a hydroxyl, and took 0.3 to 1.0 eV from a metal with trapped electrons, 0.2 ± 0.1 from a hydride's metal and 0.1 ± 0.2 from an O beside a vacancy. Beside a charged defect that was alone, with no free carriers, the shifts would be roughly 0.2 eV higher for each positive charge and lower for each negative one, which can be 100% of them, and that isn't added. The few drawn atoms leave the zero of the shifts with a hole unsure by about 0.04 eV, or 8% of a shift of 0.5 eV. In five defects' cells, a cutoff of 600 eV or four k-points moved r²SCAN's shifts by at most 0.01 eV, or 2% of their mean size. Between gases, such shifts were within about 5% of those of PySCF with all electrons, though each metal had only two or three gases. No larger cell was tried, and no second code has repeated a film.", "lab_check": "Against hydroxyls' measured O 1s shifts in eight crystalline hydroxides and oxyhydroxides, r²SCAN's were 14% (0.16 eV) off on average, mostly too small, which passes our bar of 25%. LAK's and HSE06's were 12% off. In amorphous InGaZnO₄, ZnGa₂O₄ and ZnAl₂O₄, seven separations of O 1s from a metal's line, less the same in that metal's own oxide, were 92% (0.23 eV) off in r²SCAN, which misses that bar, though the sources themselves scatter by 0.1 to 0.3 eV. The shifts of metal–metal bonds in GaSe and InSe had the right sign and were 33% too small, but are too few for a test. No shift at a vacancy or a hydride was checked.", "series": "XPS shifts: single H atoms in oxygen vacancies in amorphous InGaZnO₄ of low density (5.24 g/cm³)", "cell": {"name": "cell 1, site 167", "atoms_with_no_defect": "In24 Ga24 Zn24 O96", "side_Å": 13.43, "film's_density_g/cm³": 5.24}, "charge": "−1", "hydrogen_is": "H on metal", "metals_about_the_vacant_site_in_the_perfect_film": "InGaZn", "atoms_within_4_Å_of_the_defect_or_described_below,_by_their_numbers_in_this_cell,_xyz_in_Å": "the vacant site: -1.05 -0.86 0.14; H 167: 0.00 0.00 0.00; Zn 51: -0.10 -1.96 -0.11; Ga 38: -1.04 0.91 0.95; In 23: -2.59 -1.98 -0.92; O 163: -2.14 1.29 -0.71; O 146: 0.28 0.42 2.50; O 161: -2.48 0.29 1.93; In 18: -0.91 0.92 -2.35; Zn 53: -2.65 -1.68 2.18; O 145: 0.59 2.40 -1.72; O 76: -0.63 2.72 1.21; O 73: -1.98 -0.93 -2.86; O 99: 0.64 -0.21 -3.20; O 80: 1.49 -2.90 0.50; O 159: 0.19 -3.06 -1.98; O 122: -1.12 -2.14 3.20; Zn 67: 2.21 1.50 -2.02; Zn 49: 0.73 3.28 -0.06; O 112: -3.56 -3.08 1.01; O 144: 2.35 2.60 1.04; Ga 40: -0.30 -0.63 3.87; In 17: 1.66 1.91 2.89; O 158: -2.55 -4.04 -1.55", "about_this_form": ["Its H is bonded as at charge +1, and metals nearby trap the two further electrons. Except in Ga-rich films with no In, such forms nearly always lie over their site's form at +1 in HSE06, even with the Fermi level at the conduction edge."], "atoms": [{"line": "O 1s of atom 122", "is": "the most changed O within 4 Å", "neighbours_(and_how_many_O_each_metal_has)": "Ga at 1.84 Å (4 O), Zn at 1.90 Å (4 O), In at 2.09 Å (5 O)", "from_the_defect_Å": 3.32, "in_the_perfect_film": "Ga at 1.89 Å (4 O), Zn at 1.94 Å (4 O), In at 2.17 Å (5 O), Zn at 2.21 Å (4 O)", "moved_from_there_Å": 0.29, "initial-state_shift_in_r²SCAN_eV": -0.07, "of_which_the_change_from_the_perfect_film_eV": -0.75, "shift_with_the_hole_eV": {"r²SCAN": 0.06, "LAK": 0.06, "HSE06": 0.06}}, {"line": "Ga 2p of atom 38", "is": "the nearest metal to an H on metal", "neighbours": "O at 1.85, 1.88, 2.02 and 2.09 Å; H at 1.68 Å; nearest metal Zn at 3.13 Å", "from_the_defect_Å": 1.68, "in_the_perfect_film": "O at 1.82, 1.86, 1.86 and 1.91 Å; nearest metal Zn at 3.07 Å", "moved_from_there_Å": 0.53, "initial-state_shift_in_r²SCAN_eV": 0.14, "of_which_the_change_from_the_perfect_film_eV": -0.08, "shift_with_the_hole_eV": {"r²SCAN": -0.11, "LAK": -0.08, "HSE06": -0.16}}, {"line": "In 3d of atom 23", "is": "a metal with a share of the trapped electrons", "neighbours": "O at 2.11, 2.15, 2.29 and 2.42 Å; nearest metal Zn at 2.61 Å", "from_the_defect_Å": 2.18, "in_the_perfect_film": "O at 2.11, 2.12, 2.14, 2.17 and 2.22 Å; nearest metal Zn at 3.12 Å", "moved_from_there_Å": 0.14, "s_electrons_gained_in_r²SCAN": 0.19, "initial-state_shift_in_r²SCAN_eV": 0.19, "of_which_the_change_from_the_perfect_film_eV": -0.4, "shift_with_the_hole_eV": {"r²SCAN": -0.32, "LAK": -0.35, "HSE06": -0.38}}, {"line": "Zn 2p of atom 51", "is": "a metal with a share of the trapped electrons", "neighbours": "O at 1.95 and 2.18 Å; H at 1.97 Å; nearest metal In at 2.61 Å", "from_the_defect_Å": 1.47, "in_the_perfect_film": "O at 1.90, 1.95, 2.03 and 2.21 Å; nearest metal Ga at 2.87 Å", "moved_from_there_Å": 1.49, "s_electrons_gained_in_r²SCAN": 0.1, "initial-state_shift_in_r²SCAN_eV": 1.34, "of_which_the_change_from_the_perfect_film_eV": 0.83, "shift_with_the_hole_eV": {"r²SCAN": 0.62, "LAK": 0.62, "HSE06": 0.61}}], "other_atoms_within_4_Å": {"columns": "the atom (and its neighbours), its distance from the defect in Å, its initial-state shift in r²SCAN, and the change in that from the perfect film, in eV", "rows": ["O 163 (InGa2) 2.55 -0.21 -0.37", "O 146 (InGa2, was InGaZn) 2.55 -0.10 -0.40", "O 161 (InGaZn) 2.56 -0.08 -0.06", "In 18 (5 O) 2.68 -0.33 -0.15", "Zn 53 (4 O) 2.72 -0.14 -0.19", "O 145 (InZn3) 3.01 0.24 -0.14", "O 76 (Ga2Zn) 3.04 0.13 -0.29", "O 73 (In3Ga) 3.14 -0.04 -0.39", "O 99 (In3) 3.27 -0.76 -0.01", "O 80 (InGaZn) 3.28 0.32 -0.07", "O 159 (In3Zn, was In3) 3.29 0.17 0.36", "Zn 67 (3 O) 3.35 0.29 -0.04", "Zn 49 (4 O) 3.36 0.03 -0.07", "O 112 (InGaZn2) 3.46 0.05 -0.46", "O 144 (InZn3) 3.66 0.23 -0.03", "Ga 40 (4 O) 3.81 -0.27 -0.35", "In 17 (5 O) 3.84 0.13 -0.14", "O 158 (In2GaZn) 3.90 0.12 -0.21"]}, "initial-state_shifts_in_r²SCAN_of_the_cell's_95_O": {"mean_change_from_the_perfect_film_of_the_13_within_4_Å_eV": -0.22, "greatest_eV": {"here": 0.65, "at_the_same_sites_in_the_perfect_film": 0.74}, "number_over_+0.8_eV": {"here": 0, "at_the_same_sites_in_the_perfect_film": 0}}, "rough_addition_to_the_shifts_beside_the_defect_if_it_were_alone,_with_no_background_or_free_carriers,_as_a_point_charge_in_the_film's_calculated_static_permittivity_eV": -0.25, "mean_seconds_for_one_hole_on_16_vCPUs,_with_the_last_two_starting_from_r²SCAN's_orbitals": {"the start in PBEsol": 289, "r²SCAN": 388, "LAK": 499, "HSE06": 2649}, "run_times": ["r²SCAN ground state, with core levels and field gradients, in VASP, 2 runs (168 atoms): 635 to 1,159 s each on 16 vCPUs (AMD EPYC).", "single points with a core hole in r²SCAN, then LAK, then HSE06, in VASP, 4 runs (168 atoms): 2,897 to 4,765 s each on 16 vCPUs (AMD EPYC, Intel Xeon).", "LAK ground state, with core levels and field gradients, in VASP (168 atoms): 741 s on 16 vCPUs (Intel Xeon).", "HSE06 ground state, with core levels and field gradients, in VASP (168 atoms): 3,525 s on 16 vCPUs (AMD EPYC)."]}